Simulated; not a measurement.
{"subject": "Diffusion of one Cu adatom on one layer of pseudomorphic Ta on Mo(110)", "series": ["Adatoms on one layer of pseudomorphic Ta on Mo(110), in which the adatom changes", "Cu adatoms on Mo(110), with a pseudomorphic cap beneath them, in which the cap changes"], "substrate": "The cell has Mo₄₈Ta₁₆ and one adatom, in 10.89 × 10.89 Å at 109°, and is 22.2 Å high. It was cut from the bcc crystal (a = 3.143 Å in r²SCAN+rVV10), with close-packed rows along x, and its lowest 32 atoms are held. The added element's arrangement is a chosen model, begun on the sites that continue the metal's own stacking, and wasn't compared with others, such as mixed, clustered or misfitted ones. The clean slab was relaxed in each semilocal method, also from one random shake, which found nothing lower by over 0.02 eV. No other reconstruction was tried, whatever the real face does.", "method": {"r²SCAN+rVV10": "Plane-wave PAW in the DFT code, with a cutoff of 450 eV (the middle of a smooth one), 3 × 3 k-points centred on Γ, Gaussian smearing of 0.15 eV extrapolated to zero, and a dipole correction. Sites and saddles were run without spin, unless a test of each found a lower magnetic state. Each site and saddle is converged to 0.03 eV/Å on DFT's own forces, and each saddle's DFT curvature along its path is negative or nearly zero, unless a doubt says otherwise. Forces had an SCF tolerance of 1e-6 eV an atom, which is looser than the default. Each energy had the default, and the program's search for lower electronic states.", "PBEsol": "Converged in the same way at its own lattice constant (-0.4%), with a cutoff of 420 eV. Its points began at r²SCAN+rVV10's, and it had no search of its own for other sites or paths.", "RPBE": "Converged in the same way at its own lattice constant (+1.0%), with a cutoff of 420 eV. Its points began at r²SCAN+rVV10's, and it had no search of its own for other sites or paths.", "search": "The learned potential PET-MAD-S v1.6.0 and then PET-OMat-S v1.0.0, corrected to this case's 10 r²SCAN+rVV10 points, proposed the structures. From 6 unlike places it found 1 site and traced 2 paths between sites, and 2 exchanges with one surface atom, of which DFT followed the lowest if it came within about 0.6 eV of the hops. Every energy here is DFT's, but which sites a saddle joins, and the stability of each point in other directions, rest on that corrected potential. An exchange that DFT didn't follow can still end far below the adatom's lowest site.", "left_out": "The energies have no zero-point or thermal part, and no spin–orbit coupling. The cell is neutral, and the surface has no defects but those named."}, "known_errors": ["No measurement on a strained, capped, alloyed or partly covered metal was compared. Against 87 measured barriers on flat faces, mostly of metals, r²SCAN+rVV10's median error is 26% (0.08 eV), more often too high than too low, which misses our mark of 20%. Between cases that share an adatom or a substrate and differ by over 0.1 eV, it has the right order in 169 of 186 pairs, with a mean error of 47% of the mean difference. The measurements have errors too, and those of different laboratories sometimes differ severalfold. On the 67 that all three have, the median errors are 25% in r²SCAN+rVV10, 26% in PBEsol and 19% in RPBE.", "Against 26 measured adsorption energies of metal atoms, nearly all on metals, r²SCAN+rVV10's median error is 26% (0.53 eV; always guessing the measured median gives 15%), and it binds too strongly in 21. That misses our mark of 10%.", "A harder search from other starts, begun on another potential, was made for 24 random cases of this sort. It changed none of 31 barriers by over 0.03 eV, and 2 more had a value in only one of the searches. Rearranged structures are only met by chance, and it met one over 0.1 eV below the usual search's lowest in 1 of those cases. In one its lowest site was 1.6 eV (20%) higher.", "In 15 random cases on flat metals, two more layers with a finer k-mesh and more vacuum changed barriers by a mean of 0.01 eV (2% of their mean size) and at most 0.03 eV, and adsorption energies by a mean of 0.04 eV (1% or less of their mean size) and at most 0.14 eV. In 1 case the larger cell gave no barrier. In one more the two cells' lowest sites were unlike structures, 2.8 eV apart.", "In 11 random cases on flat metals, a wider cell changed barriers by a mean of 0.01 eV (3% of their mean size) and at most 0.07 eV, and adsorption energies by a mean of 0.04 eV (1% of their mean size) and at most 0.11 eV. In one more the two cells' lowest sites were unlike structures, 1.1 eV apart."], "meanings": "An adsorption energy is from the clean slab and the free atom, and is negative where the atom binds. A barrier for hopping is the highest saddle on the lowest route that was found from the adatom's lowest site to a copy of it, less that site's energy. A structure counts as rearranged, and not as a site, if an atom of the slab has left its place, or if the adatom lies over 2 Å below where it would touch the slab from above (by covalent radii).", "energies_eV": {"barrier for hopping, in the easiest direction": {"r²SCAN+rVV10": 0.287, "PBEsol": 0.298, "RPBE": 0.245}, "adsorption energy": {"r²SCAN+rVV10": -4.017, "PBEsol": -3.968, "RPBE": -3.194}}, "agreement_between_methods": ["The barrier for hopping spans 0.053 eV among these 3 methods, or 19% of their mean size.", "The adsorption energy spans 0.823 eV among these 3 methods, or 22% of their mean size.", "They agree on the sign of each energy that more than one of them gives."], "rates_per_second": {"about": "At 25, 100, 250 and 400 °C, for crossing one copy of that saddle from the site that its barrier counts from, by transition-state theory with no tunnelling or recrossing. Every method takes r²SCAN+rVV10's prefactors, which treat the adatom alone, on a held slab, as a quantum harmonic oscillator. The prefactors haven't been checked against measurements, and an error of 0.1 eV in a barrier changes a rate 49-fold at 25 °C and 5.6-fold at 400 °C.", "hopping, in the easiest direction": {"prefactor": "1.2e12, 1.2e12, 1.2e12, 1.2e12 (from vibrations of 1.1, 3.3 and 5.5 THz at the site, and 3.0 and 5.7 THz across the saddle)", "r²SCAN+rVV10": "1.7e7, 1.6e8, 2.1e9, 8.6e9", "PBEsol": "1.1e7, 1.1e8, 1.6e9, 7.1e9", "RPBE": "8.8e7, 6.0e8, 5.3e9, 1.8e10", "fastest_over_slowest": "7.9, 5.2, 3.2, 2.5"}}, "routes_in_r²SCAN+rVV10": {"barrier for hopping, in the easiest direction": "Routes of this height span the whole plane. On the corrected potential one of them has 1 move, of 2.7 Å, and advances by (0.9, -2.6) Å."}, "sites_and_saddles_in_r²SCAN+rVV10": {"lowest site": {"place": "a long bridge (the lattice's own site)", "nearest_neighbours_A": "2 Ta at 2.55, 2 Ta at 2.92", "height_over_the_clean_slab's_outermost_atom_A": 1.97, "most_displaced_atom_of_the_slab": "Ta, by 0.05 Å", "adatom's_Bader_charge_e": -0.41, "adatom's_Hirshfeld_moment_muB": 0.0, "change_in_the_work_function_eV": -0.22, "atoms_around_the_adatom_A": "Cu 0.00 0.00 0.00; Ta -0.93 -1.32 -1.98; Ta 0.93 1.31 -1.98; Ta -1.79 1.27 -1.92; Ta 1.80 -1.27 -1.92; Mo 0.00 0.00 -4.22"}, "saddle of the hop": {"energy_over_the_lowest_site_eV": 0.287, "place": "a short bridge", "nearest_neighbours_A": "2 Ta at 2.52", "height_over_the_clean_slab's_outermost_atom_A": 2.07, "most_displaced_atom_of_the_slab": "Ta, by 0.06 Å", "adatom's_Bader_charge_e": -0.36, "adatom's_Hirshfeld_moment_muB": 0.0, "change_in_the_work_function_eV": -0.27, "adatom's_rough_share_of_the_motion_along_the_path": 0.98, "atoms_around_the_adatom_A": "Cu 0.00 0.00 0.00; Ta 0.47 -1.31 -2.10; Ta -0.47 1.31 -2.10; Ta -2.25 -1.27 -2.01; Ta 2.25 1.27 -2.01; Ta -3.19 1.29 -2.04; Ta 3.19 -1.29 -2.04"}}, "clean_surface": {"work_function_eV": {"r²SCAN+rVV10": 4.97, "PBEsol": 4.87, "RPBE": 4.64}, "top_layer's_d_band_centre_from_the_Fermi_level_eV": {"r²SCAN+rVV10": {"Ta": 1.08}}}, "free_atom": {"moment_muB": {"r²SCAN+rVV10": 1.0, "PBEsol": 1.0, "RPBE": 1.0}}, "run_times": ["r²SCAN+rVV10 relaxation of a bulk metal in the DFT code (1 atoms): 9 s on 8 vCPUs (AMD EPYC).", "r²SCAN+rVV10 relaxation of a clean slab (64 atoms): 520 s on 16 vCPUs (AMD EPYC).", "search for sites and paths on the learned potential PET-MAD-S v1.6.0 (65 atoms): 146 s on 8 vCPUs (Intel Xeon).", "r²SCAN+rVV10 single points that steer the search in the DFT code, 2 runs (65 atoms): 73 to 495 s each on 16 vCPUs (Intel Xeon).", "search for sites and paths on the learned potential PET-OMat-S v1.0.0, corrected to the DFT points so far, 2 runs (65 atoms): 126 to 316 s each on 8 vCPUs (AMD EPYC).", "r²SCAN+rVV10 points that settle a minimum, and its search for lower states, in the DFT code (65 atoms): 692 s on 16 vCPUs (AMD EPYC).", "r²SCAN+rVV10 points that settle a saddle, and its search for lower states, in the DFT code (65 atoms): 1,407 s on 16 vCPUs (AMD EPYC 9755).", "r²SCAN+rVV10 single point of a clean slab, with the search for lower states, in the DFT code (64 atoms): 601 s on 16 vCPUs (AMD EPYC).", "r²SCAN+rVV10 states of a free atom in the DFT code (1 atoms): 31 s on 8 vCPUs (AMD EPYC).", "r²SCAN+rVV10 single points for the adatom's vibrations in the DFT code, 2 runs (65 atoms): 256 to 266 s each on 16 vCPUs (AMD EPYC).", "PBEsol relaxation of a bulk metal in the DFT code (1 atoms): 7 s on 8 vCPUs (AMD EPYC).", "PBEsol relaxation of a clean slab, 2 runs (64 atoms): 19 to 266 s each on 16 vCPUs (AMD EPYC).", "PBEsol single point of a clean slab, with the search for lower states, in the DFT code (64 atoms): 254 s on 16 vCPUs (AMD EPYC).", "PBEsol states of a free atom in the DFT code (1 atoms): 11 s on 8 vCPUs (AMD EPYC).", "PBEsol points that settle a minimum, and its search for lower states, in the DFT code (65 atoms): 533 s on 16 vCPUs (AMD EPYC).", "PBEsol points that settle a saddle, and its search for lower states, in the DFT code (65 atoms): 593 s on 16 vCPUs (Intel Xeon).", "RPBE relaxation of a bulk metal in the DFT code (1 atoms): 7 s on 8 vCPUs (AMD EPYC).", "RPBE relaxation of a clean slab, 2 runs (64 atoms): 15 to 262 s each on 16 vCPUs (AMD EPYC).", "RPBE single point of a clean slab, with the search for lower states, in the DFT code (64 atoms): 332 s on 16 vCPUs (AMD EPYC).", "RPBE states of a free atom in the DFT code (1 atoms): 11 s on 8 vCPUs (AMD EPYC).", "RPBE points that settle a minimum, and its search for lower states, in the DFT code (65 atoms): 618 s on 16 vCPUs (Intel Xeon).", "RPBE points that settle a saddle, and its search for lower states, in the DFT code (65 atoms): 500 s on 16 vCPUs (Intel Xeon)."]}